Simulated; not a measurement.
{"formula": "TlBiGeS3", "space_group": "P2_1/m", "property": "band gap", "method": {"name": "HSE06, without phonons or spin–orbit coupling, but for the values that name the coupling", "program": "dft", "known_error": "In our tests on 56 compounds of Tl, Pb or Bi, HSE06 without spin–orbit coupling missed the measured gap by 0.5 eV on average, and was usually too wide."}, "notes": ["HSE06's band edges were sought on its k-mesh, at points where the ground state's bands lie at or near their edges, and where its own levels pointed to a narrower gap. So a place that symmetry doesn't fix is usually taken from those bands, and is only rough.", "The change that spin–orbit coupling makes to the gap is from HSE06 made self-consistent with it.", "In our tests on 16 gaps under 4 eV, HSE06 with the coupling was 0.2 eV narrower than measured on average, and it can be 1 eV narrower in an ionic crystal.", "Coordinates of k are in the reciprocal axes of the conventional cell.", "The remaining notes are on the crystal's structure and ground state.", "The ground state's two gaps alone don't show whether spin–orbit coupling has inverted the bands."], "caution": "The crystal's structure or ground state is in some doubt; see the notes after the results.", "values": {"band_gap_eV": 1.04, "gap_type": "indirect", "valence_top_at": "near k = (0, 0.11, 0)", "conduction_bottom_at": "zone-boundary point k = (0.5, 0.5, 0)", "least_direct_gap_eV": 1.52, "least_direct_gap_at": "near k = (0, 0.11, 0)", "band_gap_with_spin_orbit_eV": 0.76, "least_direct_gap_with_spin_orbit_eV": 1.17}, "structure": {"cell": {"a": 9.006, "b": 3.847, "c": 9.229, "beta": 102.73}, "sites": [["Tl", "2e", 0.1807, 0.25, 0.1624], ["Bi", "2e", 0.1739, 0.25, 0.629], ["Ge", "2e", 0.5297, 0.25, 0.1186], ["S", "2e", 0.4947, 0.25, 0.7163], ["S", "2e", 0.7974, 0.25, 0.1448], ["S", "2e", 0.8618, 0.25, 0.5971]], "relaxed_in": "r²SCAN+rVV10", "starting_structure": "a calculated one from the Alexandria database"}, "ground_state": {"method": "r²SCAN+rVV10", "program": "dft", "energy_above_hull_meV_per_atom": 75, "band_gap_eV": 0.8, "band_gap_with_spin_orbit_eV": 0.54, "magnetic_order": "none"}, "notes_on_the_results": {"notes": ["The remaining notes are on the crystal's structure and ground state.", "The crystal's relaxation moved far from the starting structure.", "The crystal's strongest bonds, judged by their lengths, formed layers before its relaxation, and now form a three-dimensional network."]}, "run_times": {"this_property": ["HSE06 single point with band energies, 3 runs (12 atoms): from 12 s (30 k-points, bands at 9 k-points) to 29 s (48 k-points, bands at 8 k-points) on 16 vCPUs, summing to 69 s.", "HSE06+SOC single point with band energies (12 atoms, 30 k-points, bands at 3 k-points): 2.0 min on 32 vCPUs (Intel Xeon).", "Together these used 83 vCPU-minutes."]}}